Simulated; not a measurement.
{"formula": "Li2CeYTe4", "space_group": "P2/m", "property": "electric field gradients and quadrupole couplings", "method": {"name": "r²SCAN+rVV10", "program": "dft", "known_error": "In our tests on 74 crystals, none a known magnet or with a U, 83 quadrupole couplings lay typically 10% from the measured ones, but small ones can be far off, and in four salts with nearly degenerate d orbitals Fe's Mössbauer splittings were mostly 1.6 to 3 times too large."}, "notes": ["The gradients are for atoms at rest. Vzz is the tensor's principal value of largest size. A coupling is the size of eQVzz/h, for the isotope's tabulated quadrupole moment Q (Stone, IAEA, INDC(NDS)-0833, 2021). A site's number counts its element's sites in the structure's order.", "Spin–orbit coupling is left out, which can move the gradients at and beside Ce and Te. In our tests it moved some heavy elements' by next to nothing, and Bi's in Bi₂Se₃ by over half.", "The gradients are those of the magnetic state, whose order, uneven filling of the orbitals or slight distortion can give a site a gradient or an asymmetry that the structure's symmetry forbids. Where it makes a site's atoms differ, the largest is given. An NQR line leaves out the hyperfine field of that order, which would split it.", "The remaining notes are on the crystal's structure and ground state.", "r²SCAN leaves the 4f electron of trivalent Ce at the Fermi level, which can make an insulator a metal. A partly filled 4f shell has several states in r²SCAN, and a calculation can end in one that is up to 0.1 eV per atom above the lowest.", "Beside the open 4f shell of trivalent Ce, Eu or Yb, the gap in r²SCAN+rVV10 usually opens at the 4f levels, and was 4 to 8 times too narrow in our tests on five oxides.", "r²SCAN+rVV10 can choose the wrong magnetic order, or give one to a crystal that really has none."], "caution": "The crystal's structure or ground state is in some doubt; see the notes after the results.", "values": {"sites": {"Li1": {"Vzz_1e21_V_per_m2": 0.008, "asymmetry": 0.42, "Vzz_axis": "at 60° to its shortest bond (to Te)", "isotope": "7Li", "quadrupole_coupling_size_MHz": 0.0075, "highest_NQR_line_MHz": 0.0039}, "Li2": {"Vzz_1e21_V_per_m2": 0.008, "asymmetry": 0.53, "Vzz_axis": "at 60° to its shortest bond (to Te)", "isotope": "7Li", "quadrupole_coupling_size_MHz": 0.0077, "highest_NQR_line_MHz": 0.004}, "Ce": {"Vzz_1e21_V_per_m2": null}, "Y": {"Vzz_1e21_V_per_m2": -0.42, "asymmetry": 0.13}, "Te1": {"Vzz_1e21_V_per_m2": 4.53, "asymmetry": 0.2}, "Te2": {"Vzz_1e21_V_per_m2": -4.62, "asymmetry": 0.4}}}, "structure": {"cell": {"a": 7.475, "b": 4.407, "c": 7.642, "beta": 109.84}, "sites": [["Li", "1a", 0, 0, 0], ["Li", "1f", 0, 0.5, 0.5], ["Ce", "1e", 0.5, 0.5, 0], ["Y", "1g", 0.5, 0, 0.5], ["Te", "2m", 0.2391, 0, 0.7381], ["Te", "2n", 0.2435, 0.5, 0.2559]], "relaxed_in": "r²SCAN+rVV10", "starting_structure": "a calculated one from the Alexandria database"}, "ground_state": {"method": "r²SCAN+rVV10", "program": "dft", "energy_above_hull_meV_per_atom": 11, "magnetic_order": "antiferromagnetic", "kind_of_order_is_decided_in_this_method": false}, "notes_on_the_results": {"notes": ["In 10²¹ V/m², Vzz comes out as +0.67 (asymmetry 0.21) at Ce. That isn't given as a value, since the f shell may be partly filled, and this calculation can't be relied on for which of its orbitals are filled.", "The remaining notes are on the crystal's structure and ground state.", "The magnetic order is undecided, since the lowest states are too close to rank with confidence.", "The gap depends on the order: in r²SCAN+rVV10 and on the same k-points, another state, with a net moment of 1.0 μB per formula unit, has a gap that is 0.07 eV narrower."]}, "run_times": {"this_property": ["r²SCAN+rVV10 single point with electric field gradients (16 atoms, 90 k-points, spin-polarised): 68 s on 16 vCPUs (Intel Xeon)."]}}